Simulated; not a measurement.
{"material": "monolayer antimonene on Pd(111)", "family": "contacts to monolayer semiconductors", "design": {"channel": "antimonene", "contact": "Pd", "face": null}, "system": "monolayer antimonene on Pd(111)", "channel": "antimonene", "contact": "Pd", "contact_structure": "fcc", "contact_face": "(111)", "method": "One unstrained sheet on a slab of the contact, relaxed in r²SCAN+rVV10 by our DFT code, with 0.1 eV of Gaussian smearing, from a structure that the learned potential PET-MAD had chosen and relaxed. The free sheet's HSE06 band edges, with spin–orbit shifts from r²SCAN in VASP, are placed by the electrostatic potential at the sheet's innermost atoms. The values are the cells' weighted mean.", "check_against_measurements": {"summary": "Against published spectra of 18 monolayers on clean conductors (such as those of Bruix et al.), hole barriers were 0.20 eV off (root mean square, and 0.64 at worst), and the change from one channel to another 0.13 eV off, while three monolayer transistors' electron barriers (Xing et al. and Liu et al.) were 0.16 to 0.63 eV under the calculated ones. The change from one contact to another is much less sure: in those spectra it was 0.23 eV off, no better than predicting no change (0.20), and in devices, mostly of thicker flakes that were calculated as one sheet, it was 0.34 eV off against 0.42, a gain that rests on one laboratory's series, with only 5 of 14 large calculated changes measured at half their size or more. One more measured contact gave no result, as its relaxation didn't settle. A later comparison, with one spectrum each of MoSSe, WSSe, PtTe₂, phosphorene, arsenene and PbI₂ (such as that of Sakano et al.), was worse: their hole barriers were 0.38 eV off (0.73 for phosphorene), and a change of channel 0.41 eV, against 0.73 for predicting none. Beyond those, only the dichalcogenides of Mo and W, PtSe₂, InSe and GaSe were compared. The other properties, the metallic compounds and most of the other contacts weren't.", "properties": {"electron barrier": {"bar": "missed, with an error of 0.23 eV in a change of contact in spectra, against 0.20 for predicting no change, though it met the bar in devices and, over all the spectra, for a change of channel", "least_change_taken_as_resolved": "0.45 eV"}, "hole barrier": {"bar": "missed, with an error of 0.23 eV in a change of contact in spectra, against 0.20 for predicting no change, though it met the bar in devices and, over all the spectra, for a change of channel", "least_change_taken_as_resolved": "0.45 eV"}}, "failed": {"a barrier's change between two contacts, against spectra": "an error in a change of 0.23 eV, against a bar of 0.40 and 0.20 for predicting no change, though it beat that against devices"}}, "limits": "This is an ideal, clean and static contact to an undoped sheet, unlike a metal that is evaporated straight onto one. The free sheet's edges are moved rigidly, which leaves out the contact's screening of the gap and the mixing of their states. Barriers read from transistors can be far lower. Only pure Fe, Co and Ni have spin, and no charge density wave is looked for, though a contact's free top layer can relax into one. The sheet can shift one thin slab's work function by up to about 0.3 eV.", "caution": "Some of these results are doubtful; see the notes after them.", "definitions": "The electron barrier is the sheet's conduction edge less the Fermi level, and the hole barrier the Fermi level less its valence edge. The spacing is between the two facing planes of atoms. The work of separation parts the two without letting either relax.", "free_sheet": {"structure": "buckled honeycomb", "lattice_A": [4.071, 4.071], "ionisation_energy_eV": 4.9, "electron_affinity_eV": 3.431}, "values": {"electron_barrier_eV": 1.008, "hole_barrier_eV": 0.461, "work_function_of_slab_underside_eV": 5.36, "vacuum_level_change_on_adding_sheet_eV": -0.826, "rigid_work_of_separation_J_per_m2": 2.051, "spacing_between_outer_planes_A": 2.257}, "cells": [{"contact_thickness": "4 planes", "contact_strains": [-0.0132, -0.0132], "area_A2": 57.4, "weight": 0.5, "values": {"electron_barrier_eV": 1.009, "hole_barrier_eV": 0.46, "work_function_of_slab_underside_eV": 5.361, "vacuum_level_change_on_adding_sheet_eV": -0.821, "rigid_work_of_separation_J_per_m2": 2.034, "spacing_between_outer_planes_A": 2.254}, "largest_force_eV_per_A": 0.012, "structure_from_learned_potential": {"cell_A": [[8.141, 0.0, 0.0], [-4.071, 7.051, 0.0], [0.0, 0.0, 24.896]], "symbols": ["Sb", "Sb", "Sb", "Sb", "Sb", "Sb", "Sb", "Sb", "Pd", "Pd", "Pd", "Pd", "Pd", "Pd", "Pd", "Pd", "Pd", "Pd", "Pd", "Pd", "Pd", "Pd", "Pd", "Pd", "Pd", "Pd", "Pd", "Pd", "Pd", "Pd", "Pd", "Pd", "Pd", "Pd", "Pd", "Pd", "Pd", "Pd", "Pd", "Pd", "Pd", "Pd", "Pd", "Pd"], "positions_A": [[1.791, 5.706, 16.1], [3.883, 6.869, 17.73], [-0.078, 9.35, 16.36], [2.066, 10.534, 17.862], [6.018, 5.799, 16.112], [8.003, 6.937, 17.893], [3.993, 9.245, 16.105], [5.918, 10.473, 17.896], [5.428, 0.018, 13.895], [4.066, 2.348, 13.852], [2.717, 0.011, 13.916], [2.729, 4.694, 13.884], [1.368, 2.356, 13.908], [0.003, 0.006, 14.005], [0.002, 4.707, 14.014], [6.765, 2.356, 13.869], [5.416, 4.686, 13.861], [2.714, 6.267, 11.594], [5.428, 1.567, 11.594], [0.0, 6.267, 11.594], [4.071, 3.917, 11.594], [2.714, 1.567, 11.594], [-2.714, 6.267, 11.594], [1.357, 3.917, 11.594], [0.0, 1.567, 11.594], [-1.357, 3.917, 11.594], [4.071, 5.484, 9.304], [6.784, 0.783, 9.304], [1.357, 5.484, 9.304], [5.428, 3.134, 9.304], [4.071, 0.783, 9.304], [-1.357, 5.484, 9.304], [2.714, 3.134, 9.304], [1.357, 0.783, 9.304], [0.0, 3.134, 9.304], [-2.714, 4.7, 7.0], [-4.071, 7.05, 7.0], [2.714, 4.7, 7.0], [-1.357, 2.35, 7.0], [5.428, 0.0, 7.0], [0.0, 4.7, 7.0], [4.071, 2.35, 7.0], [2.714, 0.0, 7.0], [1.357, 2.35, 7.0]]}, "structure_after_dft": {"cell_A": [[8.141, 0.0, 0.0], [-4.071, 7.051, 0.0], [0.0, 0.0, 24.896]], "symbols": ["Sb", "Sb", "Sb", "Sb", "Sb", "Sb", "Sb", "Sb", "Pd", "Pd", "Pd", "Pd", "Pd", "Pd", "Pd", "Pd", "Pd", "Pd", "Pd", "Pd", "Pd", "Pd", "Pd", "Pd", "Pd", "Pd", "Pd", "Pd", "Pd", "Pd", "Pd", "Pd", "Pd", "Pd", "Pd", "Pd", "Pd", "Pd", "Pd", "Pd", "Pd", "Pd", "Pd", "Pd"], "positions_A": [[1.764, 5.683, 16.064], [3.883, 6.855, 17.636], [-0.086, 9.314, 16.368], [2.037, 10.51, 17.836], [6.046, 5.773, 16.094], [8.011, 6.906, 17.879], [3.985, 9.263, 16.091], [5.926, 10.464, 17.861], [5.424, 0.019, 13.882], [4.062, 2.345, 13.859], [2.708, 0.011, 13.907], [2.729, 4.688, 13.866], [1.363, 2.346, 13.899], [-0.006, -0.0, 13.958], [-0.003, 4.703, 14.024], [6.76, 2.348, 13.859], [5.408, 4.684, 13.85], [2.714, 6.267, 11.587], [5.428, 1.567, 11.587], [0.0, 6.267, 11.587], [4.071, 3.917, 11.587], [2.714, 1.567, 11.587], [-2.714, 6.267, 11.587], [1.357, 3.917, 11.587], [0.0, 1.567, 11.587], [-1.357, 3.917, 11.587], [4.071, 5.484, 9.31], [6.784, 0.783, 9.31], [1.357, 5.484, 9.31], [5.428, 3.134, 9.31], [4.071, 0.783, 9.31], [-1.357, 5.484, 9.31], [2.714, 3.134, 9.31], [1.357, 0.783, 9.31], [0.0, 3.134, 9.31], [-2.714, 4.7, 7.023], [-4.071, 7.05, 7.023], [2.714, 4.7, 7.023], [-1.357, 2.35, 7.023], [5.428, 0.0, 7.023], [0.0, 4.7, 7.023], [4.071, 2.35, 7.023], [2.714, 0.0, 7.023], [1.357, 2.35, 7.023]]}}, {"contact_thickness": "5 planes", "contact_strains": [-0.0132, -0.0132], "area_A2": 57.4, "weight": 0.5, "values": {"electron_barrier_eV": 1.008, "hole_barrier_eV": 0.462, "work_function_of_slab_underside_eV": 5.36, "vacuum_level_change_on_adding_sheet_eV": -0.83, "rigid_work_of_separation_J_per_m2": 2.068, "spacing_between_outer_planes_A": 2.26}, "largest_force_eV_per_A": 0.011, "structure_from_learned_potential": {"cell_A": [[8.141, 0.0, 0.0], [-4.071, 7.051, 0.0], [0.0, 0.0, 27.183]], "symbols": ["Sb", "Sb", "Sb", "Sb", "Sb", "Sb", "Sb", "Sb", "Pd", "Pd", "Pd", "Pd", "Pd", "Pd", "Pd", "Pd", "Pd", "Pd", "Pd", "Pd", "Pd", "Pd", "Pd", "Pd", "Pd", "Pd", "Pd", "Pd", "Pd", "Pd", "Pd", "Pd", "Pd", "Pd", "Pd", "Pd", "Pd", "Pd", "Pd", "Pd", "Pd", "Pd", "Pd", "Pd", "Pd", "Pd", "Pd", "Pd", "Pd", "Pd", "Pd", "Pd", "Pd"], "positions_A": [[1.798, 5.699, 18.39], [3.892, 6.856, 20.022], [-0.07, 9.342, 18.649], [2.077, 10.522, 20.151], [6.028, 5.788, 18.402], [8.011, 6.93, 20.182], [3.999, 9.231, 18.393], [5.922, 10.464, 20.183], [5.428, 0.016, 16.186], [4.066, 2.346, 16.141], [2.717, 0.01, 16.206], [2.73, 4.693, 16.172], [1.367, 2.355, 16.195], [0.002, 0.005, 16.296], [0.002, 4.706, 16.304], [-1.376, 2.355, 16.16], [-2.725, 4.685, 16.151], [2.714, 6.267, 13.882], [5.428, 1.567, 13.882], [0.0, 6.267, 13.882], [4.071, 3.917, 13.882], [2.714, 1.567, 13.882], [-2.714, 6.267, 13.882], [1.357, 3.917, 13.882], [0.0, 1.567, 13.882], [-1.357, 3.917, 13.882], [4.071, 5.484, 11.588], [6.784, 0.783, 11.588], [1.357, 5.484, 11.588], [5.428, 3.134, 11.588], [4.071, 0.783, 11.588], [-1.357, 5.484, 11.588], [2.714, 3.134, 11.588], [1.357, 0.783, 11.588], [0.0, 3.134, 11.588], [-2.714, 4.7, 9.305], [-4.071, 7.05, 9.305], [2.714, 4.7, 9.305], [-1.357, 2.35, 9.305], [5.428, 0.0, 9.305], [0.0, 4.7, 9.305], [4.071, 2.35, 9.305], [2.714, 0.0, 9.305], [1.357, 2.35, 9.305], [-1.357, 3.917, 7.0], [-2.714, 6.267, 7.0], [4.071, 3.917, 7.0], [0.0, 1.567, 7.0], [2.714, 6.267, 7.0], [1.357, 3.917, 7.0], [5.428, 1.567, 7.0], [0.0, 6.267, 7.0], [2.714, 1.567, 7.0]]}, "structure_after_dft": {"cell_A": [[8.141, 0.0, 0.0], [-4.071, 7.051, 0.0], [0.0, 0.0, 27.183]], "symbols": ["Sb", "Sb", "Sb", "Sb", "Sb", "Sb", "Sb", "Sb", "Pd", "Pd", "Pd", "Pd", "Pd", "Pd", "Pd", "Pd", "Pd", "Pd", "Pd", "Pd", "Pd", "Pd", "Pd", "Pd", "Pd", "Pd", "Pd", "Pd", "Pd", "Pd", "Pd", "Pd", "Pd", "Pd", "Pd", "Pd", "Pd", "Pd", "Pd", "Pd", "Pd", "Pd", "Pd", "Pd", "Pd", "Pd", "Pd", "Pd", "Pd", "Pd", "Pd", "Pd", "Pd"], "positions_A": [[1.771, 5.674, 18.356], [3.896, 6.828, 19.938], [-0.072, 9.313, 18.651], [2.054, 10.493, 20.122], [6.063, 5.762, 18.385], [8.023, 6.915, 20.167], [3.994, 9.227, 18.38], [5.935, 10.446, 20.144], [5.427, 0.016, 16.168], [4.061, 2.344, 16.138], [2.705, 0.009, 16.189], [2.728, 4.692, 16.148], [1.36, 2.348, 16.179], [-0.005, 0.002, 16.237], [-0.002, 4.706, 16.307], [-1.377, 2.349, 16.146], [-2.734, 4.688, 16.134], [2.714, 6.267, 13.87], [5.428, 1.567, 13.87], [0.0, 6.267, 13.87], [4.071, 3.917, 13.87], [2.714, 1.567, 13.87], [-2.714, 6.267, 13.87], [1.357, 3.917, 13.87], [0.0, 1.567, 13.87], [-1.357, 3.917, 13.87], [4.071, 5.484, 11.588], [6.784, 0.783, 11.588], [1.357, 5.484, 11.588], [5.428, 3.134, 11.588], [4.071, 0.783, 11.588], [-1.357, 5.484, 11.588], [2.714, 3.134, 11.588], [1.357, 0.783, 11.588], [0.0, 3.134, 11.588], [-2.714, 4.7, 9.316], [-4.071, 7.05, 9.316], [2.714, 4.7, 9.316], [-1.357, 2.35, 9.316], [5.428, 0.0, 9.316], [0.0, 4.7, 9.316], [4.071, 2.35, 9.316], [2.714, 0.0, 9.316], [1.357, 2.35, 9.316], [-1.357, 3.917, 7.031], [-2.714, 6.267, 7.031], [4.071, 3.917, 7.031], [0.0, 1.567, 7.031], [2.714, 6.267, 7.031], [1.357, 3.917, 7.031], [5.428, 1.567, 7.031], [0.0, 6.267, 7.031], [2.714, 1.567, 7.031]]}}], "notes_on_the_results": {"notes": ["the sheet is bound by over 2 J/m², so mixed states probably fill its gap, and the barriers only say where the free sheet's edges would lie"]}, "run_times": ["starting structure from the learned potential PET-MAD, 2 runs (44 to 53 atoms): 40 s each on 16 vCPUs (AMD EPYC).", "r²SCAN+rVV10 relaxation in our DFT code, 2 runs (44 to 53 atoms): 300 to 630 s each on 16 vCPUs (AMD EPYC, Intel Xeon).", "r²SCAN+rVV10 single point in our DFT code, 2 runs (44 to 53 atoms): 200 to 384 s each on 16 vCPUs (AMD EPYC, Intel Xeon).", "r²SCAN+rVV10 single points on the whole and its two parts in our DFT code, 2 runs (44 to 53 atoms): 72 to 78 s each on 16 vCPUs (AMD EPYC)."]}